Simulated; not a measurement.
{"formula": "BaRuO3", "space_group": "P6_3/mmc", "property": "pair of antisites", "of": {"defect": "Ba and Ru on each other's sites", "ends_as": "another defect, in which an exchanged atom lies far from the site that it was given", "charge": 0}, "method": {"name": "r²SCAN supercell, relaxed in a fixed cell", "program": "dft", "known_error": "It wasn't checked against measurement; in seven tests a larger cell changed it by up to 0.34 eV, and may change it by more where the two atoms aren't neighbours or leave their sites."}, "notes": ["Two nearby atoms of unlike elements, from among Ba and Ru, were exchanged in an antiferromagnetic supercell of 60 atoms that repeats every 9.5 Å, and all atoms were relaxed in the fixed cell.", "An element's sites are numbered in the order in which the structure lists them.", "The remaining notes are on the crystal's structure and ground state.", "Without a U, r²SCAN can turn an insulating oxide or halide with moments into a metal.", "r²SCAN can give a metal moments that are too large, or that the real one lacks, and can choose the wrong order."], "caution": "Some of these results are doubtful; see the notes after them.", "values": {"energy_to_exchange_two_nearby_atoms_eV": 6.64}, "structure": {"cell": {"a": 5.748, "c": 9.54}, "sites": [["Ba", "2a", 0, 0, 0], ["Ba", "2c", "1/3", "2/3", 0.25], ["Ru", "4f", "1/3", "2/3", 0.6152], ["O", "6g", 0.5, 0, 0], ["O", "6h", 0.821, 0.642, 0.25]], "relaxed_in": "r²SCAN", "starting_structure": "a calculated one from the Materials Project"}, "ground_state": {"method": "r²SCAN", "program": "dft", "energy_above_hull_meV_per_atom": 0, "magnetic_order": "antiferromagnetic"}, "notes_on_the_results": {"notes": ["The cheapest pair is Ba2–Ru (3.56 Å), whose exchange takes 6.64 eV.", "The exchanged Ru ends 1.2 Å from the site that it was given, so the energy is that of what the swap turns into, and not of a plain pair of antisites. The distances that shorten by 0.4 Å or more, to under 3.6 Å, are 1 O–Ru from 2.91 to 1.83 Å, 1 Ba–Ru from 3.98 to 3.23 Å, 2 Ru–Ru from 3.52 to 2.79 Å, 2 Ba–Ru from 4.09 to 3.47 Å, 5 O–Ru from 2.89 to 2.09 Å, 2 Ba–O from 4.52 to 3.47 Å and 12 more, which may include new bonds. Besides, 1 Ru, 1 Ba and 3 O move by 0.6 to 2.3 Å.", "The exchanged atoms' moments: Ru −0.7 μB, against −0.9 on its own site. Each is counted in a sphere whose size follows the atom's shortest bond, so part of a change can come from that. It has a net moment of 0.53 μB.", "A learned potential (PET-OMat) gave DFT its first guess. It also pushed the atoms around this pair to look for other minima, and the lowest that it reached in that way led DFT to the same energy as another starting structure. Further pairs were relaxed only with that potential, which puts Ba1–Ru (3.50 Å) and Ba2–Ru (3.48 Å) higher, though it can misrank them.", "The remaining notes are on the crystal's structure and ground state.", "The Ru ions lie on a symmetry axis and, by a rough count from the net moment, may have their d level partly filled, and no run started from a Jahn–Teller distortion that alternates from ion to ion. So r²SCAN could have missed a gap that needs such a distortion, or an order of the orbitals or charges.", "The ground state leaves out spin–orbit coupling, which is strong on Ru, and can change or remove the moments, and with them the order and any gap."]}, "run_times": {"this_property": ["The learned potential PET-OMat, relaxations of a supercell with an antisite pair (60 atoms, 3 defect positions): 52 s on 16 vCPUs (AMD EPYC).", "r²SCAN relaxation in a fixed cell, 2 runs (60 atoms, 3×3×3 k-mesh, spin-polarised): 15 min (13 steps) and 17 min (10 steps) on 16 vCPUs (AMD EPYC).", "r²SCAN relaxation in a fixed cell (60 atoms, 3×3×3 k-mesh, spin-polarised, 5 steps): 23 min on 32 vCPUs (AMD EPYC).", "r²SCAN single point, 4 runs (spin-polarised): from 72 s (20 atoms, 648 k-points) to 34 min (60 atoms, 6×6×6 k-mesh) on 16 vCPUs, summing to 41 min.", "r²SCAN single point (20 atoms, 81 k-points, spin-polarised): 48 s on 4 vCPUs (AMD EPYC).", "r²SCAN relaxation in a fixed cell, with its SCF unconverged (60 atoms, 3×3×3 k-mesh, spin-polarised): 14 min on 16 vCPUs (AMD EPYC).", "Together these used 36 vCPU-hours.", "Its runs, timed or not, include those on the perfect crystal."]}}